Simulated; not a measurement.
{"formula": "Cr3Se4", "space_group": "C2/m", "property": "shifts of the vibrations at Γ with pressure", "method": {"name": "harmonic modes at Γ, from force constants by displacements in r²SCAN, in cells with 2% less and more volume, with the shape and atoms relaxed, in the same magnetic order", "program": "The DFT code, with our own scripts for the modes and their slopes", "known_error": "In our only test on a metal, Sb, the slope was nearly twice the measured one, while in 14 insulators without moments, half of 62 measured slopes, all under 10 cm⁻¹ per GPa, were met within 0.4."}, "notes": ["A Grüneisen parameter is −d ln ν/d ln V, and a slope is that times the frequency over the bulk modulus, both at zero pressure and 0 K.", "In our tests, two codes' Grüneisen parameters differed by up to 0.15 for lines above 170 cm⁻¹, and mostly by up to 0.4 for those from 90 to 150, and none under 90 was compared. For a line near 90 cm⁻¹ that pressure softens fast, they were −5.9 and −4.4.", "In our tests on 20 non-magnetic metals in r²SCAN, 1.5 times the k-points along each axis changed the highest line's Grüneisen parameter by 3% or less in 18, and by 10 and 14% in the other two.", "The cell's angles change too, so the axes' changes needn't add up to the volume's.", "The k-points can move a metal's low modes far: in our tests a denser mesh raised one by half in one metal, and made a large imaginary one real in another.", "The remaining notes are on the crystal's structure and ground state.", "Without a U, r²SCAN can turn an insulating sulfide or selenide with moments into a metal, as r²SCAN did GaV₄S₈ in our tests, though most such metals had no gap in HSE06 either.", "r²SCAN can give a metal moments that are too large, or that the real one lacks, and can choose the wrong order.", "r²SCAN's large moments on Cr made several metals' volumes over 5% too large in our tests."], "caution": "Some of these results are doubtful; see the notes after them.", "structure": {"cell": {"a": 13.379, "b": 3.669, "c": 6.414, "beta": 117.13}, "sites": [["Cr", "2a", 0, 0, 0], ["Cr", "4i", 0.2615, 0, 0.2797], ["Se", "4i", 0.1243, 0, 0.4516], ["Se", "4i", 0.3657, 0, 0.022]], "relaxed_in": "r²SCAN", "starting_structure": "a calculated one from the Materials Project"}, "values": {"highest_mode_slope_cm-1_per_GPa": 4.0, "highest_mode_gruneisen_parameter": 0.99, "least_gruneisen_parameter_of_modes_from_50_cm-1": 0.1, "modes": [{"frequency_cm-1": 110, "symmetry": "Ag", "allowed_in": "Raman", "gruneisen_parameter": 0.7, "slope_cm-1_per_GPa": 1.1, "kinetic_energy_and_motion": "Se 88%"}, {"frequency_cm-1": 112, "symmetry": "Bg", "allowed_in": "Raman", "gruneisen_parameter": 0.1, "slope_cm-1_per_GPa": 0.2, "kinetic_energy_and_motion": "Se 70%, Cr 30%"}, {"frequency_cm-1": 116, "symmetry": "Au", "allowed_in": "infrared", "gruneisen_parameter": 1.0, "slope_cm-1_per_GPa": 1.7, "kinetic_energy_and_motion": "Se 61%, Cr 39%"}, {"frequency_cm-1": 127, "symmetry": "Bu", "allowed_in": "infrared", "gruneisen_parameter": 1.1, "slope_cm-1_per_GPa": 1.9, "kinetic_energy_and_motion": "Se 86%"}, {"frequency_cm-1": 137, "symmetry": "Ag", "allowed_in": "Raman", "gruneisen_parameter": 1.2, "slope_cm-1_per_GPa": 2.4, "kinetic_energy_and_motion": "Se 84%, Cr 16%"}, {"frequency_cm-1": 142, "symmetry": "Bg", "allowed_in": "Raman", "gruneisen_parameter": 2.1, "slope_cm-1_per_GPa": 4.3, "kinetic_energy_and_motion": "Se 99%"}, {"frequency_cm-1": 157, "symmetry": "Ag", "allowed_in": "Raman", "gruneisen_parameter": 1.2, "slope_cm-1_per_GPa": 2.6, "kinetic_energy_and_motion": "Se 91%"}, {"frequency_cm-1": 165, "symmetry": "Bu", "allowed_in": "infrared", "gruneisen_parameter": 0.6, "slope_cm-1_per_GPa": 1.5, "kinetic_energy_and_motion": "Se 64%, Cr 36%"}, {"frequency_cm-1": 179, "symmetry": "Bu", "allowed_in": "infrared", "gruneisen_parameter": 2.26, "slope_cm-1_per_GPa": 5.8, "kinetic_energy_and_motion": "Cr 74%, Se 26%; stretches Cr–Se"}, {"frequency_cm-1": 179, "symmetry": "Ag", "allowed_in": "Raman", "gruneisen_parameter": 1.42, "slope_cm-1_per_GPa": 3.6, "kinetic_energy_and_motion": "Se 89%"}, {"frequency_cm-1": 185, "symmetry": "Au", "allowed_in": "infrared", "gruneisen_parameter": 2.41, "slope_cm-1_per_GPa": 6.4, "kinetic_energy_and_motion": "Cr 62%, Se 38%; stretches Cr–Se"}, {"frequency_cm-1": 223, "symmetry": "Bu", "allowed_in": "infrared", "gruneisen_parameter": 1.97, "slope_cm-1_per_GPa": 6.3, "kinetic_energy_and_motion": "Cr 55%, Se 45%; stretches Cr–Se"}, {"frequency_cm-1": 226, "symmetry": "Bg", "allowed_in": "Raman", "gruneisen_parameter": 1.17, "slope_cm-1_per_GPa": 3.8, "kinetic_energy_and_motion": "Cr 69%, Se 31%; stretches Cr–Se"}, {"frequency_cm-1": 232, "symmetry": "Bu", "allowed_in": "infrared", "gruneisen_parameter": 1.38, "slope_cm-1_per_GPa": 4.6, "kinetic_energy_and_motion": "Cr 67%, Se 33%; stretches Cr–Se"}, {"frequency_cm-1": 233, "symmetry": "Ag", "allowed_in": "Raman", "gruneisen_parameter": 1.29, "slope_cm-1_per_GPa": 4.3, "kinetic_energy_and_motion": "Cr 70%, Se 30%; stretches Cr–Se"}, {"frequency_cm-1": 239, "symmetry": "Au", "allowed_in": "infrared", "gruneisen_parameter": 1.09, "slope_cm-1_per_GPa": 3.8, "kinetic_energy_and_motion": "Cr 65%, Se 35%; stretches Cr–Se"}, {"frequency_cm-1": 256, "symmetry": "Ag", "allowed_in": "Raman", "gruneisen_parameter": 0.94, "slope_cm-1_per_GPa": 3.5, "kinetic_energy_and_motion": "Cr 81%, Se 19%; stretches Cr–Se"}, {"frequency_cm-1": 280, "symmetry": "Bu", "allowed_in": "infrared", "gruneisen_parameter": 0.99, "slope_cm-1_per_GPa": 4.0, "kinetic_energy_and_motion": "Cr 88%; stretches Cr–Se"}], "bulk_modulus_GPa": 70, "percent_change_of_axes_for_1_percent_of_volume": {"a": 0.42, "b": 0.27, "c": 0.32}}, "ground_state": {"method": "r²SCAN", "program": "dft", "energy_above_hull_meV_per_atom": 0, "magnetic_order": "ferromagnetic"}, "notes_on_the_results": {"notes": ["If it's really a metal, free electrons largely hide the infrared lines.", "A separate calculation of its harmonic spectrum, by frozen waves, found no imaginary mode at its own wavevectors."]}, "run_times": {"this_property": ["r²SCAN relaxation in a fixed cell, 7 runs (7 atoms, 648 k-points, spin-polarised): from 25 s (2 steps) to 42 s (3 steps) on 16 vCPUs (AMD EPYC), summing to 4.1 min.", "r²SCAN finite-difference Γ-point phonons with their ground state, 3 runs (7 atoms, 648 k-points, spin-polarised): 8.6 to 20 min each on 16 vCPUs, summing to 45 min.", "Together these used 13 vCPU-hours."]}}